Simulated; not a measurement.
{"molecule": "Nb(NtBu)Cl", "what": "The cross section and rate for the ionisation of (tert-butylimido)chloroniobium by electrons, with its polarisability, in the gas", "formula": "C4H9ClNNb", "ligands": {"NtBu": "tert-butylimido"}, "about": "Each species is calculated as one molecule in vacuum, in its lowest form found. Molecules are chosen to fill series, and some have never been made.", "series": ["The ions of M(NtBu)Cl, in the gas", "The ions of Nb(NtBu)X, in the gas", "The ions of Nb(NtBu)Clₙ, in the gas"], "method": {"structure": "The lowest form found of the neutral, a triplet, from starts that the learned potential OrbMol-v2 proposed. It was relaxed in ωB97X-D3(BJ), in PySCF.", "cross_section": "The binary-encounter-Bethe (BEB) model of Kim and Rudd (Phys. Rev. A 50, 3954), a formula with no fitted constant, on the binding and kinetic energies of Hartree–Fock orbitals from PySCF 2.15.1. Those are in def2-TZVP. The level with the largest share (68%) of the orbital that ωB97X-D3(BJ)'s ion lacks is moved to ωB97M-V's vertical ionisation energy, as is any that lies above that, and the others keep Hartree–Fock's energies, which are often too deep. The rates depend strongly on those levels, so they're rougher than the peak. It's the total over all the ions that a collision gives, but leaves out excitation followed by autoionisation. Orbitals of like energies are listed together. Atoms beyond Ne have that basis uncontracted, and SBKJC core potentials, after Huo and Kim (Chem. Phys. Lett. 319, 576). Ionisation from those cores is left out.", "on_G₀W₀'s_levels": "The same sum, on ωB97X-D3(BJ)'s orbitals in that basis, with their binding energies from PySCF's G₀W₀ (density-fitted, by analytic continuation), and with no level moved. Each estimates a band of the photoelectron spectrum, without spin–orbit coupling, though beyond about 20 eV a real band often breaks up into satellites. Levels that DFT puts deeper than 40 eV only keep DFT's energies, and are marked so. A level's make-up is Löwdin's, in the free atoms' orbitals. Each spin has levels of its own, which only roughly stand for the ion's multiplets.", "dipole_and_polarisability": "ωB97M-V without its VV10 term, in PySCF, with all electrons in x2c-TZVPPall and diffuse functions. The polarisability is the electronic part alone, from the dipole in small static fields."}, "checks_against_measurements": ["On 1 measured peak cross section of a transition metal's compound, BEB on Hartree–Fock's levels is off by 0.30 Å² (2.0%), but that is too few to judge. BEB on G₀W₀'s levels is off by 9.7%.", "The rates, and the cross sections away from the peak, aren't checked.", "On 23 measured first photoelectron bands of transition metals' compounds (mostly closed shells), G₀W₀ is off by a mean of 0.25 eV (2.6%) and at most 0.7 eV, which passes the limit of 5% that was set beforehand. Their deeper levels aren't checked.", "On 16 measured polarisabilities (of hydrides, halides, three metallocenes and OsO4), ωB97M-V is off by a mean of 0.31 Å³ (3.6%), which passes the limit of 6% that was set beforehand, as do its trends. It had no case like this one, so this counts as unchecked."], "vertical_ionisation_energy_eV": {"ωB97M-V": 7.0, "PBE0-D3(BJ)": 7.01, "r²SCAN-D4": 6.97, "B2GP-PLYP-D3(BJ)": 6.94, "CCSD(T)": 6.95}, "Hartree–Fock_orbitals_[binding_eV,kinetic_eV,electrons]": [[8.0, 25.6, 1], [9.2, 39.6, 1, "moved to the ionisation energy"], [9.8, 37.2, 1], [10.4, 41.2, 1], [11.2, 42.4, 2], [12.0, 23.5, 3], [12.4, 25.1, 1], [13.0, 28.3, 1], [13.0, 32.6, 2], [13.4, 33.0, 3], [13.7, 37.1, 2], [14.0, 28.4, 2], [14.9, 27.0, 4], [16.5, 27.2, 4], [16.8, 32.6, 2], [19.8, 41.9, 2], [25.4, 34.8, 4], [25.8, 47.6, 1], [27.0, 47.4, 1], [28.2, 15.8, 2], [31.0, 40.2, 1], [31.8, 45.2, 1], [44.0, 46.1, 2], [45.7, 44.2, 1], [47.8, 44.6, 3], [74.1, 30.9, 1], [76.6, 30.5, 1], [305.6, 435.9, 8], [423.1, 602.0, 2]], "BEB_cross_section_Å²": {"8 eV": 0.135, "10 eV": 0.683, "12 eV": 1.44, "15 eV": 3.68, "20 eV": 8.38, "30 eV": 14.7, "50 eV": 19.8, "70 eV": 20.8, "100 eV": 20.1, "200 eV": 15.9, "500 eV": 9.25, "1000 eV": 5.59}, "its_peak": {"eV": 72, "Å²": 20.8}, "BEB_rate_coefficient_for_Maxwellian_electrons_m³_per_s": {"kT = 2 eV": {"value": 9.4e-16, "with_the_methods'_highest_and_lowest_ionisation_energies": [9.4e-16, 9.6e-16]}, "kT = 3 eV": {"value": 5.8e-15, "with_the_methods'_highest_and_lowest_ionisation_energies": [5.8e-15, 5.8e-15]}, "kT = 5 eV": {"value": 3.2e-14, "with_the_methods'_highest_and_lowest_ionisation_energies": [3.2e-14, 3.2e-14]}, "kT = 10 eV": {"value": 1.5e-13, "with_the_methods'_highest_and_lowest_ionisation_energies": [1.5e-13, 1.5e-13]}}, "on_G₀W₀'s_levels": {"G₀W₀_levels_[binding_eV,kinetic_eV,electrons,make-up]": [[7.2, 27.8, 1, "51% Nb 4d, 42% Nb 5s"], [7.4, 42.8, 1, "80% Nb 4d"], [9.6, 41.8, 4, "49% N 2p, 23% Nb 4d"], [11.3, 24.2, 4, "85% Cl 3p"], [12.2, 32.8, 4, "52% C 2p, 22% H 1s"], [12.3, 34.0, 1, "33% Cl 3p, 26% C 2p"], [12.4, 34.9, 2, "31% C 2p, 24% Cl 3p"], [12.6, 35.1, 1, "29% C 2p, 24% Cl 3p"], [13.1, 29.2, 2, "57% C 2p, 41% H 1s"], [13.9, 27.5, 4, "57% C 2p, 34% H 1s"], [15.2, 27.6, 4, "65% C 2p, 24% H 1s"], [15.4, 33.9, 2, "47% C 2p"], [17.6, 42.5, 2, "31% C 2p, 22% H 1s"], [22.3, 35.6, 4, "47% C 2s, 32% H 1s"], [22.7, 48.4, 2, "32% N 2s, 24% C 2s"], [23.6, 15.8, 2, "91% Cl 3s"], [26.6, 42.5, 2, "48% C 2s, 21% N 2s"], [40.3, 45.7, 2, "98% Nb 4p", "DFT's"], [41.9, 44.7, 4, "96% Nb 4p", "DFT's"], [66.5, 30.9, 2, "97% Nb 4s", "DFT's"], [279.6, 435.5, 8, "99% C 1s", "DFT's"], [391.7, 601.3, 2, "100% N 1s", "DFT's"]], "BEB_cross_section_Å²": {"8 eV": 0.196, "10 eV": 0.831, "12 eV": 1.97, "15 eV": 5.03, "20 eV": 10.5, "30 eV": 17.6, "50 eV": 22.9, "70 eV": 23.7, "100 eV": 22.8, "200 eV": 17.7, "500 eV": 10.3, "1000 eV": 6.18}, "its_peak": {"eV": 69, "Å²": 23.7}, "BEB_rate_coefficient_for_Maxwellian_electrons_m³_per_s": {"kT = 2 eV": 1.2e-15, "kT = 3 eV": 7.5e-15, "kT = 5 eV": 4e-14, "kT = 10 eV": 1.8e-13}, "agreement": "Its first level, at 7.20 eV, is 3% above ωB97M-V's vertical ionisation energy. Its peak is 14% above that on Hartree–Fock's levels, and its rate at kT = 3 eV is 30% above theirs."}, "in_ωB97M-V": {"dipole_moment_D": 3.05, "mean_polarisability_Å³": 20.2}, "atoms_in_ωB97X-D3(BJ)_Å": "Nb 0.000 0.000 0.000; C -3.027 1.425 1.894; C -2.937 1.083 0.401; C -4.075 0.135 -0.003; C -2.974 2.361 -0.446; N -1.675 0.409 0.160; H -3.977 1.936 2.119; H -2.196 2.087 2.184; H -2.969 0.510 2.502; H -5.054 0.611 0.165; H -4.031 -0.792 0.589; H -3.994 -0.130 -1.069; H -2.879 2.116 -1.516; H -2.143 3.027 -0.169; H -3.923 2.901 -0.294; Cl 1.574 1.635 0.522", "run_times": ["ωB97X-D3(BJ) relaxations of a neutral species, with its vibrations, and its single points in four functionals and with spin–orbit coupling, and its ions at that structure, its Hartree–Fock orbitals and its dipole in small fields, in PySCF (16 atoms): 2,668 s on 8 vCPUs (AMD EPYC).", "ωB97X-D3(BJ) single points of a neutral and its cation, with the neutral's Hartree–Fock orbitals and G0W0 levels, in PySCF (16 atoms): 337 s on 8 vCPUs (AMD EPYC)."]}